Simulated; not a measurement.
{"formula": "CdBe2Se3", "space_group": "Fdd2", "property": "lattice thermal conductivity", "of": {"temperature_K": 600}, "method": {"name": "the phonons' Boltzmann equation with three-phonon, four-phonon and isotope scattering, and wave-like tunnelling between branches, on forces from r²SCAN", "program": "The DFT code, phono3py 4.13 and FourPhonon 1.3, with our own scripts for the force constants", "known_error": "In our test of r²SCAN near 300 K on 44 crystals that are bonded in three dimensions, it lay typically 13% above single crystals' measured values and 50% above polycrystals', and one in ten was off by a factor of 2."}, "notes": ["Cd and Be are ordered here on sites with like surroundings, over which a real sample may mix them at random. The conductivity is the ordered model's. Scattering by disorder is left out, so the disordered alloy's may be several times lower, above all where it mixes unlike masses.", "The conductivity is a mean over directions, for the perfect lattice as it is at 0 K, whether or not that survives to this temperature.", "The force constants were fitted to the forces in 70 randomly displaced supercells, with Born charges found by perturbation theory with r²SCAN.", "The strongest bonds set the cubic forces' share, which says little of a loosely held atom.", "The carriers' medians are weighted by the heat that each mode carries, and that of the free path needn't be the product of the other two. These medians follow whichever modes still carry the heat, so more scattering can raise them.", "Branches are counted from the lowest at each wavevector.", "The phonons' mesh has 300 wavevectors, and a listed mode's share of the heat is that of all its equivalent wavevectors together. The modes nearest Γ also stand for the longer waves that the mesh misses, so their shares, and those of the lowest frequencies, depend on the mesh.", "Tunnelling between branches is in the conductivity, and is left out of the shares of the heat and of the medians.", "An element's sites are numbered in the order in which the structure lists them.", "Wavevectors q are in the reciprocal axes of the conventional cell.", "The remaining notes are on the crystal's structure and ground state.", "The gap in r²SCAN is typically 20 to 30% too narrow, by our tests."], "values": {"conductivity_W_per_m_K": 3.0, "conductivity_by_axis_W_per_m_K": {"a": 3.1, "b": 3.0, "c": 3.0}, "isotopically_pure_conductivity_W_per_m_K": 3.1, "conductivity_in_100_nm_grains_W_per_m_K": 1.7, "conductivity_by_axis_within_one_100_nm_grain_W_per_m_K": {"a": 1.9, "b": 1.6, "c": 1.7}, "frequency_below_which_heat_is_carried_in_100_nm_grains_cm-1": {"50%": 43, "90%": 152}, "percent_of_heat_by_the_lowest_three_branches_in_100_nm_grains": 60, "lattice_thermal_diffusivity_mm2_per_s": 1.6, "isochoric_heat_capacity_MJ_per_m3_K": 1.94, "heat_carriers": {"median_free_path_nm": 80, "median_speed_km_per_s": 2.3, "median_lifetime_ps": 29, "percent_of_heat_capacity_that_carries_half_the_heat": 0.34}, "frequency_below_which_heat_is_carried_cm-1": {"50%": 33, "90%": 118}, "percent_of_heat_by_frequency_cm-1": {"0 to 20": 15, "20 to 40": 50, "40 to 60": 17, "60 to 80": 3, "80 to 100": 2, "100 to 120": 3, "120 to 140": 2, "140 to 160": 3, "over 160": 4}, "percent_of_heat_by_branch": {"1": 33, "2": 24, "3": 20, "4": 4, "5": 2, "6": 0, "7 to 72": 17}, "modes_that_carry_the_most_heat": [{"branch": 3, "at": "q = (0, 1/3, 0)", "equivalent_wavevectors": 2, "frequency_cm-1": 24, "speed_km_per_s": 4.8, "lifetime_ps": 82, "percent_of_heat": 4.4}, {"branch": 3, "at": "q = (0, 0, 1/5)", "equivalent_wavevectors": 2, "frequency_cm-1": 27, "speed_km_per_s": 4.2, "lifetime_ps": 70, "percent_of_heat": 4.1}, {"branch": 1, "at": "q = (1/5, 1/3, 1/5)", "equivalent_wavevectors": 8, "frequency_cm-1": 26, "speed_km_per_s": 2.4, "lifetime_ps": 56, "percent_of_heat": 3.9}, {"branch": 1, "at": "q = (0, 1/3, 0)", "equivalent_wavevectors": 2, "frequency_cm-1": 11, "speed_km_per_s": 2.2, "lifetime_ps": 300, "percent_of_heat": 3.5}, {"branch": 3, "at": "q = (0, 1/3, 1/5)", "equivalent_wavevectors": 4, "frequency_cm-1": 38, "speed_km_per_s": 4.6, "lifetime_ps": 29, "percent_of_heat": 3.4}, {"branch": 1, "at": "q = (1/5, 1/3, 0)", "equivalent_wavevectors": 4, "frequency_cm-1": 25, "speed_km_per_s": 2.6, "lifetime_ps": 56, "percent_of_heat": 2.9}, {"branch": 2, "at": "q = (0, 0, 1/5)", "equivalent_wavevectors": 2, "frequency_cm-1": 18, "speed_km_per_s": 2.8, "lifetime_ps": 100, "percent_of_heat": 2.8}, {"branch": 1, "at": "q = (1/5, 0, 0)", "equivalent_wavevectors": 2, "frequency_cm-1": 19, "speed_km_per_s": 2.1, "lifetime_ps": 120, "percent_of_heat": 2.7}], "heat_capacity_weighted_anharmonic_linewidth_percent_of_frequency": 2.3, "cubic_forces_at_classical_thermal_displacements_percent_of_harmonic": 25, "four_phonon_percent_of_heat_carrying_phonons_scattering": 15, "tunnelling_percent_of_conductivity": 10}, "structure": {"cell": {"a": 7.817, "b": 23.376, "c": 10.769}, "sites": [["Cd", "16b", 0.0056, 0.172, 0], ["Be", "8a", 0, 0, 0.0007], ["Be", "8a", 0, 0, 0.4989], ["Be", "16b", 0.0016, 0.1649, 0.4972], ["Se", "16b", 0.0033, 0.2635, 0.1389], ["Se", "16b", 0.0268, 0.4243, 0.6218], ["Se", "16b", 0.0283, 0.082, 0.6102]], "relaxed_in": "r²SCAN", "starting_structure": "a calculated one from the Alexandria database"}, "ground_state": {"method": "r²SCAN", "program": "dft", "energy_above_hull_meV_per_atom": 52, "magnetic_order": "none"}, "notes_on_the_results": {"notes": ["The conductivity would be 16% higher without four-phonon scattering, and 3% higher in the relaxation-time approximation.", "Our own correction for the longest sound waves, which phono3py's mesh samples poorly, gives 16% of the conductivity.", "The grains' walls are taken to scatter every phonon. The conductivity in grains includes 0.30 W/(m K) of tunnelling, which was calculated again with the walls' scattering added to the modes' widths. The values by axis within one grain include tunnelling.", "Tunnelling isn't calculated again for the mean values without four-phonon scattering and with one isotope of each element, but is held at 0.30 W/(m K).", "By the fitted force constants, the lowest optical mode at Γ is 52 cm⁻¹, moving the atoms mostly along a, with 59% of its kinetic energy on Cd and 40% on Se (23% on Se2 and 16% on Se3); and the lowest mode of the waves that double the cell, at the zone-boundary point q = (0, 1, 0), is 31 cm⁻¹, moving the atoms mostly along a, with 60% of its kinetic energy on Se (22% on Se2 and 19% on Se3) and 36% on Cd. Under 40 cm⁻¹ the fit can be off by tens of cm⁻¹, and can hide a weak instability. A mode can be low because its atoms are heavy, so these shares needn't show which atom is held most loosely.", "A separate calculation of its harmonic spectrum, by frozen waves, found no imaginary mode at its own wavevectors."]}, "run_times": {"this_property": ["Drawing of randomly displaced supercells: 3 s on 4 vCPUs (AMD EPYC).", "r²SCAN single point, 74 runs: from 18 s (72 atoms, 6 k-points) to 57 s (120 atoms, 6 k-points) on 16 vCPUs (AMD EPYC), summing to 42 min.", "r²SCAN DFPT permittivity and Born charges with their ground state (24 atoms, 32 k-points, further k-points of its own for the field's response): 70 s on 16 vCPUs (AMD EPYC).", "phono3py and FourPhonon, phonon Boltzmann transport with three-phonon scattering and randomly sampled four-phonon processes, after a fit of force constants to given forces (24 atoms, 300 three-phonon q-points): 6.7 min on 16 vCPUs (AMD EPYC).", "Together these used 13 vCPU-hours."]}}